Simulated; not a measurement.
{"formula": "YbPdAs", "space_group": "P-62m", "property": "plasma frequency and Fermi velocity", "method": {"name": "r²SCAN", "program": "The DFT code and BoltzTraP2 26.3.1", "known_error": "In our tests on 28 metals, its plasma frequencies missed the measured ones by 13% in the median and were mostly too high, most of all in the magnets Fe and FeSn, at 1.7 and 2.6 times the measured."}, "notes": ["BoltzTraP2 interpolated the bands from 1610 irreducible k-points. The sums over the Fermi surface are at 300 K, without spin–orbit coupling. The plasma frequency is Drude's, unscreened. All electrons are taken to have one mean free path λ, which isn't calculated. Correlations that make electrons heavier are left out.", "These are the figures of the magnetic order that is given, and can change much with that order.", "The remaining notes are on the crystal's structure and ground state.", "r²SCAN binds trivalent Yb too weakly, by about 0.6 eV for each Yb atom beyond its usual error, and divalent YbCl₂ by 0.4, in our tests against measurement. It also puts Yb's filled 4f levels too high, which narrows the gap of a compound of divalent Yb or closes it."], "caution": "The crystal's structure or ground state is in some doubt; see the notes after the results.", "structure": {"cell": {"a": 6.983, "c": 4.053}, "sites": [["Yb", "3f", 0.413, 0, 0], ["Pd", "3g", 0.7515, 0, 0.5], ["As", "1a", 0, 0, 0], ["As", "2d", "1/3", "2/3", 0.5]], "relaxed_in": "r²SCAN", "starting_structure": "a calculated one from the Materials Project"}, "values": {"plasma_frequency_eV": 2.35, "rms_fermi_velocity_1e5_m_per_s": 1.33, "resistivity_times_mean_free_path_1e-16_ohm_m2": 21.5, "lowest_plasma_frequency_eV": 1.83, "highest_plasma_frequency_eV": 3.13, "resistivity_times_mean_free_path_along_best_axis_1e-16_ohm_m2": 13.7, "resistivity_times_mean_free_path_along_worst_axis_1e-16_ohm_m2": 29.9, "spin_polarisation_of_current_percent": 34}, "ground_state": {"method": "r²SCAN", "program": "dft", "energy_above_hull_meV_per_atom": 0, "magnetic_order": "ferromagnetic", "kind_of_order_is_decided_in_this_method": false}, "notes_on_the_results": {"notes": ["The plasma frequency is 1.83 eV in the ab plane and 3.13 along c, with a root mean square of 2.35.", "The resistivity times λ is 29.9 × 10⁻¹⁶ Ω m² in the ab plane and 13.7 along c, with a harmonic mean of 21.5.", "The mean plasma frequency is 1.92 eV for the majority spin and 1.35 eV for the minority spin, which add in squares. In these sums the two spins have 0.23 and 2.05 states per eV and atom, with root-mean-square velocities of 3.43 and 0.81 × 10⁵ m/s. With one relaxation time, the current's spin polarisation is 34%, in favour of the majority spin.", "The remaining notes are on the crystal's structure and ground state.", "The magnetic order is undecided, since the lowest states are too close to rank with confidence. DFT often gives a metal weak moments that the real one lacks, so this one's may not be real.", "Spin–orbit coupling takes the ground state's density of states at the Fermi level from 1.82 to 2.30 per eV per atom. So large a change may come from a sharp peak, and is then unreliable."]}, "run_times": {"this_property": ["r²SCAN single point with band energies, 14 runs (9 atoms, 576 k-points, spin-polarised): from 93 s (bands at 56 k-points) to 7.8 min (bands at 320 k-points) on 16 vCPUs, summing to 42 min.", "BoltzTraP2, band interpolation and Boltzmann transport, 5 runs (9 atoms, 19 bands): from 8 s (252 irreducible k-points) to 33 s (1,610 irreducible k-points) on 4 vCPUs (Intel Xeon), summing to 72 s.", "Together these used 11 vCPU-hours."]}}